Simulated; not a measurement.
{"formula": "SrSc5In3", "space_group": "P6_3/mcm", "property": "electric field gradients and quadrupole couplings", "method": {"name": "r²SCAN", "program": "dft", "known_error": "In our tests on 74 crystals, none a known magnet or with a U, 83 quadrupole couplings lay typically 10% from the measured ones, but small ones can be far off, and in four salts with nearly degenerate d orbitals Fe's Mössbauer splittings were mostly 1.6 to 3 times too large."}, "notes": ["The gradients are for atoms at rest. Vzz is the tensor's principal value of largest size. A coupling is the size of eQVzz/h, for the isotope's tabulated quadrupole moment Q (Stone, IAEA, INDC(NDS)-0833, 2021). A site's number counts its element's sites in the structure's order.", "Spin–orbit coupling is left out, which can move the gradients at and beside In. In our tests it moved some heavy elements' by next to nothing, and Bi's in Bi₂Se₃ by over half.", "The gradients are those of the magnetic state, whose order, uneven filling of the orbitals or slight distortion can give a site a gradient or an asymmetry that the structure's symmetry forbids. Where it makes a site's atoms differ, the largest is given. An NQR line leaves out the hyperfine field of that order, which would split it.", "The remaining notes are on the crystal's structure and ground state.", "r²SCAN can give a metal moments that are too large, or that the real one lacks, and can choose the wrong order."], "caution": "Some of these results are doubtful; see the notes after them.", "structure": {"cell": {"a": 8.913, "c": 6.516}, "sites": [["Sc", "4d", "1/3", "2/3", 0], ["Sc", "6g", 0.3398, 0, 0.25], ["Sr", "2b", 0, 0, 0], ["In", "6g", 0.6608, 0, 0.25]], "relaxed_in": "r²SCAN", "starting_structure": "a guess, made by putting other elements into a known structure and scaling its cell"}, "values": {"sites": {"Sc1": {"Vzz_1e21_V_per_m2": -1.42, "asymmetry": 0.0, "isotope": "45Sc", "quadrupole_coupling_size_MHz": 7.55, "highest_NQR_line_MHz": 1.62}, "Sc2": {"Vzz_1e21_V_per_m2": -1.06, "asymmetry": 0.89, "isotope": "45Sc", "quadrupole_coupling_size_MHz": 5.63, "highest_NQR_line_MHz": 1.1}, "Sr": {"Vzz_1e21_V_per_m2": 5.11, "asymmetry": 0.0, "isotope": "87Sr", "quadrupole_coupling_size_MHz": 37.7, "highest_NQR_line_MHz": 6.28}, "In": {"Vzz_1e21_V_per_m2": -5.8, "asymmetry": 0.59, "Vzz_axis": "at right angles to c (towards a neighbouring Sc)", "isotope": "115In", "quadrupole_coupling_size_MHz": 108, "highest_NQR_line_MHz": 17.5}}}, "ground_state": {"method": "r²SCAN", "program": "dft", "energy_above_hull_meV_per_atom": 108, "magnetic_order": "ferromagnetic", "kind_of_order_is_decided_in_this_method": false}, "notes_on_the_results": {"notes": ["By Löwdin's projections, In's p orbital along the axis of Vzz holds 1.00 electrons, and the two across it 0.97 each on average. These counts move charge from anions to cations, so they compare only between sites with like neighbours, and to about 0.03 electron. In our tests an imbalance of under 0.2 electron followed the gradient poorly.", "At Sc1, Sc2 and Sr, a coarser mesh of k-points may change the gradient by up to a quarter, or by 0.04 × 10²¹ V/m² where it is small.", "Where the asymmetry is near 1, Vzz's sign and axis say little.", "The remaining notes are on the crystal's structure and ground state.", "The magnetic order is undecided, since the lowest states are too close to rank with confidence."]}, "run_times": {"this_property": ["r²SCAN single point with electric field gradients, 2 runs (18 atoms, spin-polarised): 40 s (288 k-points) and 56 s (490 k-points) on 16 vCPUs (AMD EPYC).", "r²SCAN single point (18 atoms, 288 k-points, spin-polarised): 64 s on 16 vCPUs (AMD EPYC).", "Together these used 43 vCPU-minutes."]}}